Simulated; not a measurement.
{"formula": "NiPt", "space_group": "Cmmm", "property": "magnetic ground state among collinear orders", "method": {"name": "r²SCAN", "program": "dft", "known_error": "On metals of V to Ni other than oxides and halides in our tests, it told rightly whether a magnet has a net moment or is an antiferromagnet in 82 of 96, made strong magnets' net moments 14% too large on average, and gave moments to 13 of 22 that have no magnetic order. Its competing phases and elements may have used any of our builds. Put on one zero, their energies agreed within 0.13 meV per atom in nine of ten, but about one magnetic run in fifty ended in another state."}, "notes": ["The moments are spins alone, and a site's is that within a sphere whose radius is about 0.4 of its atom's shortest bond.", "A label such as Ni1 counts that element's sites, in the structure's order.", "The values with spin–orbit coupling rest on a further run, with no atom moved and the spins started along c. All the others leave it out.", "Moments that are too large can reverse the polarisation's sign, as they do in iron.", "In our tests r²SCAN made most magnetic metals' net moments too large, a few by over half. A weak moment can be several times too large, and even a large one may not be real."], "caution": "Some of these results are doubtful; see the notes after them.", "values": {"magnetic_order": "ferromagnetic", "kind_of_order_is_decided_in_this_method": true, "net_moment_μB_per_formula_unit": 1.18, "magnetisation_T": 0.52, "site_moments_μB": {"Ni1": 0.9, "Ni2": 0.99, "Pt1": 0.34, "Pt2": 0.31}, "spin_polarisation_at_fermi_level_percent": -58, "with_spin_orbit": {"sizes_of_spin_moments_μB": {"Ni": {"from": 0.88, "to": 0.98}, "Pt": 0.28}, "net_spin_moment_μB_per_formula_unit": 1.12}, "without_it_on_the_same_k_points": {"sizes_of_spin_moments_μB": {"Ni": 0.95, "Pt": 0.31}, "net_spin_moment_μB_per_formula_unit": 1.18}, "list_of_orders": [{"order": "parallel spins", "energy_meV_per_magnetic_atom": 0}, {"order": "spins opposed in none of the Ni2–Ni2 pairs at 2.45 Å, none of the Ni1–Ni2 pairs at 2.54 Å, all of the Ni1–Ni1 pairs at 3.93 Å and half of the Ni2–Ni2 pairs at 4.69 Å", "energy_meV_per_magnetic_atom": 32}, {"order": "spins opposed in none of the Ni2–Ni2 pairs at 2.45 Å, none of the Ni1–Ni2 pairs at 2.54 Å, none of the Ni1–Ni1 pairs at 3.93 Å and all of the Ni2–Ni2 pairs at 4.69 Å", "energy_meV_per_magnetic_atom": 36}, {"order": "spins opposed in all of the Ni2–Ni2 pairs at 2.45 Å, half of the Ni1–Ni2 pairs at 2.54 Å, none of the Ni1–Ni1 pairs at 3.93 Å and half of the Ni2–Ni2 pairs at 4.69 Å", "energy_meV_per_magnetic_atom": 70}]}, "measured": ["Measured on NiPt (disordered, Fm-3m): saturation moment per atom 0.25 μB (disordered, vibrating sample magnetometer).", "Measured on Ni0.5Pt0.5 (alloy, Fm-3m): saturation moment per atom 0.22 μB (average moment per atom)."], "structure": {"cell": {"a": 7.452, "b": 10.582, "c": 2.696}, "sites": [["Ni", "4g", 0.2367, 0, 0], ["Ni", "4j", 0, 0.116, 0.5], ["Pt", "4e", 0.25, 0.25, 0], ["Pt", "4j", 0, 0.3771, 0.5]], "relaxed_in": "r²SCAN", "starting_structure": "a calculated one from the Alexandria database"}, "ground_state": {"method": "r²SCAN", "program": "dft", "energy_above_hull_meV_per_atom": 105}, "notes_on_the_results": {"notes": ["By their coarse meshes of k-points, the list's energies can be several meV off.", "The polarisation is averaged over about 0.1 eV, and is negative since it favours the minority spin.", "The crystal lies 105 meV per atom above another structure of this formula, one from the Materials Project in space group P4/mmm.", "This is the lowest state found from 25 collinear starts. The list's distances and energies, per Ni, are from rougher runs with fewer k-points, on the structure relaxed from parallel spins. With the two compared states relaxed and with the full k-points, the best other state lies 32 meV per Ni higher. The list leaves out further states, from +54 up."]}}